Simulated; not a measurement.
{"formula": "Y2MgIr4Ge3", "space_group": "P-4m2", "property": "optical response and colour of a metal", "method": {"name": "r²SCAN", "program": "dft", "known_error": "In our tests on 21 metals, its reflectance near 633 nm missed the measured one by 4 percentage points in the median, but by 19 to 28 in copper, TiN and AuAl₂, and in an earlier test by 38 in VN."}, "notes": ["The spectrum is that of independent particles, without local fields or spin–orbit coupling. The free electrons' damping isn't calculated, but taken as 0.1 eV. The transitions between bands are smeared by 0.1 eV, and their lifetimes, which would smooth peaks and dips, are left out.", "A reflectance is a flat surface's at normal incidence, and the colour is that of its mirror reflection in daylight. They and ε are means over polarisations. The film is free-standing and has that mean ε, and the sunlight is AM1.5G. The sphere is far smaller than the wavelength, and a value for a range is a mean over photon energy. The dip is the lowest clear local minimum from 390 to 750 nm, and its place is only rough.", "The lowest plasmon is taken as the first energy at which ε₁ rises through zero with an ε₂ under 2, or under 5 if that zero is sharp. The strongest peak of energy loss can lie far higher. Over 8 eV ε₁ often grazes zero, so the plasmon can be many eV wide, and another zero could have counted. Its energy hasn't been tested against measurement."], "structure": {"cell": {"a": 4.093, "c": 10.723}, "sites": [["Y", "2g", 0, 0.5, 0.2588], ["Mg", "1a", 0, 0, 0], ["Ir", "1c", 0.5, 0.5, 0.5], ["Ir", "1d", 0, 0, 0.5], ["Ir", "2g", 0, 0.5, 0.8532], ["Ge", "1b", 0.5, 0.5, 0], ["Ge", "2g", 0, 0.5, 0.6277]], "relaxed_in": "r²SCAN", "starting_structure": "a calculated one from the Alexandria database"}, "values": {"unscreened_plasma_energy_of_free_electrons_eV": 3.97, "least_unscreened_plasma_energy_over_polarisations_eV": 3.56, "polarisation_of_plasmon_and_onset": "across c", "lowest_plasmon_eV": 18.71, "interband_onset_eV": null, "reflectance_percent": {"450 nm": 49, "550 nm": 47, "633 nm": 49, "650 nm": 50}, "permittivity_at_633_nm": {"ε1": 3.0, "ε2": 18}, "dip_in_reflectance": {"wavelength_nm": 570, "reflectance_percent": 45}, "interband_ε2": {"0.5 eV": 52, "0.75 eV": 35, "1 eV": 27, "1.25 eV": 20, "1.5 eV": 13, "2 eV": 17, "3 eV": 13, "5 eV": 6.8}, "colour_CIELAB": {"L*": 75, "a*": -2, "b*": -1, "C*": 2}, "sunlight_absorbed_by_an_opaque_piece_percent": 46, "daylight_through_a_10_nm_film_percent": 26, "width_of_hyperbolic_range_eV": 0.0, "absorption_of_a_small_sphere_in_water_um2_per_um3": {"400 to 700 nm": 15, "700 to 1350 nm": 6.5}, "mean_interband_ε2_from_800_to_2500_nm": 27}, "ground_state": {"method": "r²SCAN", "program": "dft", "energy_above_hull_meV_per_atom": 52, "magnetic_order": "none"}, "notes_on_the_results": {"notes": ["The free electrons' plasma energy is 3.97 eV (4.2 across c and 3.6 along c). The plasmon is given for light polarised across c, where the crystal conducts best. That polarisation's ε₁ first rises through zero at 1.23 eV, but with an ε₂ of 14 that is too damped to count as a plasmon. The lowest zero that is sharp, or has little loss, is the plasmon at 18.71 eV.", "Up to 8 eV, the mean ε₂ of the transitions between bands has a local peak of 19 at 2.4 eV. For light polarised across c, the ε₂ of the transitions between bands is already over 1 at 0.3 eV, the lowest energy that is looked at, so no onset is given. A clear window, in which it stays under 1 just above the plasmon, is looked for only where the plasmon lies under 5 eV.", "At 633 nm, depending on the polarisation, it reflects 51% across c and 44% along c, a contrast of 7 points.", "The absorption of a small sphere of it in water has no strong, clear peak between 0.5 and 5 eV, but rises to 52 μm² per μm³ by 5 eV. The sphere's plasmon needs ε₁ near −3.5 and a small ε₂.", "From 4.17 eV to 4.89 eV, ε₁ is negative for one polarisation and positive for another, and that is the widest of several such stretches. But to count as hyperbolic it has to be larger in size than ε₂ in both, and no such range is 0.05 eV wide. Within that stretch it comes nearest at 4.52 eV, where ε is 1.6 + 7.1i across c and −1.7 + 7.9i along c."]}, "run_times": {"this_property": ["r²SCAN single point with independent-particle optics (10 atoms, 324 k-points, 162-point k-mesh for the optics, 158 bands, k·p interpolation between the k-points): 1.7 min on 4 vCPUs (Intel Xeon)."]}}